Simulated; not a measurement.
{"conductor": "Re (hcp)", "boundary": "Σ7 (0001) twist boundary", "disorientation_deg": 21.8, "series": ["The resistance of grain boundaries in Re (hcp): twist on (0001)", "The resistance of the Σ7 (0001) twist boundary in hcp conductors"], "method": "Landauer transmission at zero bias between two semi-infinite perfect crystals, from plane-wave PAW DFT in our DFT code, in r²SCAN, PBEsol, LAK (the meta-GGA of Lebeda, Aschebrock and Kümmel) and PBEsol+SOC (with spin–orbit coupling), all on one structure. The junction's potential comes from a slab of 161 atoms, with about 15 Å or more of each crystal, k-points that span 38 Å or more, a Gaussian smearing of 0.1 eV and no search for lower electronic states. Each crystal's potential comes from a bulk run of its own. The plane waves fade out smoothly around 420 eV in r²SCAN, 330 eV in PBEsol, 570 eV in LAK and 330 eV in PBEsol+SOC. The conductance per area, G, is averaged over the electrons' energies at 300 K, with the atoms at rest, and is summed over 564 inequivalent k-points in r²SCAN, which the program refined. With G₁ and G₂ the perfect crystals' ballistic conductances, the specific resistance is 1/G − (1/G₁ + 1/G₂)/2, a formula that takes the arriving electrons' directions to be randomised. 1 fΩ m² is 10⁻¹⁵ Ω m². In r²SCAN, PBEsol, LAK and PBEsol+SOC we left out the program's second self-consistent run, at 300 K and on refined k-points.", "structure_found_by": "The clean boundary is flat, ordered and at 0 K. 1,183 trials on interatomic potentials, ranked by the learned potential PET-MAD, proposed its forms. r²SCAN relaxed the best in a periodic bicrystal, whose boundaries are about 13 Å apart, and this is the lowest that ended soundly, or the simplest that ties with it. It was then set between two perfect crystals at r²SCAN's lattice, which were held at the offset of that bicrystal's grains, and r²SCAN relaxed the 18 Å between them again, in a slab with about 7 Å or more of each.", "tests": "On 15 ordered grain boundaries in 11 conductors, 25 Å of each crystal in the slab changed the resistance by at most 0.5%. Relaxing a region about 10 Å thicker around each of those boundaries changed its resistance by at most 2%. As a second code, SIESTA with TBtrans repeated 200 of our smaller ordered boundaries in PBEsol, on the same structures and by the same formula. Of those, 95 had a guest, and 183 were drawn at random. It gave no result on 2 more. Our DFT code's whole resistance differed from SIESTA's by a median 1.3%, and by at most 20%.", "lab_check": "This method missed its lab check. As a share of what measured polycrystals show for each boundary crossed, which is itself uncertain by up to twofold, the median resistance of clean coincidence boundaries was about 90% in Al, 20% in Cu and 20% in Ni. Against less certain measurements it was about 50% in Au and 80% in Mo. Aluminium's coherent twin resisted 9 times as much as in its one measurement, in each of two programs. Earlier studies by this method missed too, as real boundaries in bulk metals resisted more than the calculated ones.", "doubts": ["Some of these results are doubtful; see the notes after them."], "results": {"r²SCAN": {"specific_resistance_fOhm_m2": 0.581, "conductance_per_fOhm_m2": 0.8049, "perfect_crystal's_ballistic_conductance_per_fOhm_m2": 1.51, "percent_of_channels_reflected": 46.8, "percent_that_must_reflect_for_want_of_a_channel_at_the_same_wavevector_of_this_cell": 5.0, "program's_estimate_of_the_k_sum's_error_in_the_conductance_percent": 0.9}, "PBEsol": {"specific_resistance_fOhm_m2": 0.565, "conductance_per_fOhm_m2": 0.8212, "perfect_crystal's_ballistic_conductance_per_fOhm_m2": 1.53, "percent_of_channels_reflected": 46.4, "percent_that_must_reflect_for_want_of_a_channel_at_the_same_wavevector_of_this_cell": 5.0, "program's_estimate_of_the_k_sum's_error_in_the_conductance_percent": 0.7}, "LAK": {"specific_resistance_fOhm_m2": 0.622, "conductance_per_fOhm_m2": 0.7658, "perfect_crystal's_ballistic_conductance_per_fOhm_m2": 1.46, "percent_of_channels_reflected": 47.6, "percent_that_must_reflect_for_want_of_a_channel_at_the_same_wavevector_of_this_cell": 5.0, "program's_estimate_of_the_k_sum's_error_in_the_conductance_percent": 0.6}, "PBEsol+SOC": {"specific_resistance_fOhm_m2": 1.06, "conductance_per_fOhm_m2": 0.4978, "perfect_crystal's_ballistic_conductance_per_fOhm_m2": 1.06, "percent_of_channels_reflected": 52.9, "percent_that_must_reflect_for_want_of_a_channel_at_the_same_wavevector_of_this_cell": 5.0, "program's_estimate_of_the_k_sum's_error_in_the_conductance_percent": 0.8}}, "range_across_methods_as_percent_of_their_mean": 70.3, "resistivity_that_one_such_boundary_across_a_line_every_10_nm_would_add_uOhm_cm": {"r²SCAN": 5.81, "PBEsol": 5.65, "LAK": 6.22, "PBEsol+SOC": 10.6}, "copper_calculated_likewise": {"boundary": "Σ5 (210)[001] symmetric tilt boundary", "specific_resistance_fOhm_m2": {"r²SCAN": 0.142, "PBEsol": 0.14, "LAK": 0.146}, "this_boundary's_over_that": {"r²SCAN": 4.1, "PBEsol": 4.0, "LAK": 4.3}}, "the_boundary": {"about": "In r²SCAN, for the clean boundary in the periodic bicrystal. A bond joins atoms within 3.32 Å. An atom is disturbed if its neighbours lie, as a root mean square, over a tenth of the shortest bond from their places in either grain.", "lattice_constants_A": [2.758, 2.758, 4.462], "energy_J_m2": 0.88, "excess_volume_A3_per_A2": 0.06, "repeat's_area_A2": 46.1, "the_boundary's_plane_is": "no mirror or glide plane", "disturbed_atoms_per_nm2": 30.4, "net_bonds_missing_per_nm2": 2.2, "shortest_distances_A": {"bicrystal": {"Re–Re": 2.55}, "bulk": {"Re–Re": 2.74}}}, "its_electrons": {"method": "r²SCAN", "percent_reflected_at_0.15_eV_below_the_Fermi_level_at_it_and_0.15_eV_above": [46, 47, 48], "least_and_most_Bader_charge_e": {"between_the_crystals": {"Re": [-0.06, 0.02]}, "in_the_lower_crystal": {"Re": 0.0}}}, "structure": {"repeat_in_the_plane_A": [[6.32, 3.6488, 0.0], [-6.32, 3.6488, 0.0]], "lower_crystal": {"fills_the_heights_below_A": 4.493, "vectors_A": [[2.7086, -0.5213, 0.0], [-0.9029, 2.6063, 0.0], [0.0, 0.0, 4.462]], "atoms_A": [["Re", 0.752, 3.909, 7.84], ["Re", 1.956, 2.867, 5.609]]}, "atoms_between_A": [["Re", 1.956, 2.865, 5.599], ["Re", 1.057, 5.472, 5.593], ["Re", 0.147, 0.782, 5.601], ["Re", -0.751, 3.39, 5.595], ["Re", -1.657, 5.994, 5.582], ["Re", 3.762, 4.954, 5.591], ["Re", -3.464, 3.907, 5.59], ["Re", -1.956, 4.424, 7.824], ["Re", -0.149, 6.513, 7.829], ["Re", -3.762, 2.344, 7.826], ["Re", 3.459, 3.39, 7.83], ["Re", -1.06, 1.829, 7.845], ["Re", 0.754, 3.91, 7.85], ["Re", 1.658, 1.298, 7.845], ["Re", 0.126, 0.803, 10.039], ["Re", 1.945, 2.847, 10.055], ["Re", -1.655, 5.981, 10.044], ["Re", 3.754, 4.922, 10.078], ["Re", 1.036, 5.49, 10.071], ["Re", -3.437, 3.916, 10.081], ["Re", -0.728, 3.393, 10.072], ["Re", 1.554, 1.169, 12.234], ["Re", -1.111, 1.95, 12.279], ["Re", 0.907, 3.928, 12.285], ["Re", -0.217, 6.545, 12.28], ["Re", -3.734, 2.344, 12.277], ["Re", 3.465, 3.291, 12.302], ["Re", -1.915, 4.445, 12.342], ["Re", 1.139, 6.42, 14.525], ["Re", 2.872, 4.393, 14.562], ["Re", -1.587, 5.923, 14.589], ["Re", 2.105, 1.866, 14.615], ["Re", -2.522, 3.243, 14.599], ["Re", -0.597, 1.091, 14.636], ["Re", 0.04, 3.791, 14.669], ["Re", 0.836, 0.707, 16.809], ["Re", -0.076, 5.402, 16.796], ["Re", -2.785, 4.833, 16.804], ["Re", 4.389, 3.817, 16.798], ["Re", -3.716, 2.254, 16.826], ["Re", 1.69, 3.296, 16.818], ["Re", -0.991, 2.736, 16.84], ["Re", 0.209, 3.817, 19.04], ["Re", 2.013, 1.73, 19.038], ["Re", -0.693, 1.202, 19.044], ["Re", 2.923, 4.333, 19.062], ["Re", -1.598, 5.898, 19.078], ["Re", -2.506, 3.297, 19.06], ["Re", 1.107, 6.417, 19.071], ["Re", -3.706, 2.248, 21.282], ["Re", 0.814, 0.686, 21.269], ["Re", -0.998, 2.765, 21.263], ["Re", -2.8, 4.857, 21.275], ["Re", 1.709, 3.293, 21.267], ["Re", -0.096, 5.376, 21.276], ["Re", 4.421, 3.811, 21.277]], "upper_crystal": {"fills_the_heights_above_A": 22.404, "vectors_A": [[2.7086, 0.5213, 0.0], [-1.8057, 2.0851, 0.0], [0.0, 0.0, 4.462]], "atoms_A": [["Re", -5.21, 2.769, 19.057], ["Re", -3.705, 2.248, 16.826]]}}, "notes_on_the_results": {"doubts": ["In the transmission's longer slab r²SCAN leaves a force of 0.21 eV/Å on a relaxed atom."]}, "run_times": ["r²SCAN relaxation between two leads, in our DFT code (105 atoms): 18 s on one H100.", "r²SCAN transmission in our DFT code (161 atoms): 195 s on one H100.", "PBEsol transmission in our DFT code (161 atoms): 166 s on one H100.", "LAK transmission in our DFT code (161 atoms): 287 s on one H100.", "PBEsol+SOC transmission in our DFT code (161 atoms): 1,631 s on one H100."]}